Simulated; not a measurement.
{"material": "amorphous La₄₃Al₂₃Hf₂₀Nb₁₄ oxide", "family": "amorphous high-κ oxides", "design": {"base": "La", "second": "Al", "second_percent": 23, "third": "Hf", "third_percent": 20, "fourth": "Nb", "fourth_percent": 14, "nitrogen": 0}, "nominal_atomic_percent": {"Al": 8.39, "Hf": 7.3, "La": 15.69, "Nb": 5.11, "O": 63.5}, "method": "One cell of this glass, which learned potentials quenched from the melt and DFT then relaxed. One cell's values scatter about the glass's. Springs kept the hot anions from pairing. So fast a quench leaves more disorder than a real glass has, and the composition may really crystallise or unmix. VASP then calculated the cells in r²SCAN+rVV10 at one k-point, without spin. A cell counts as relaxed if no force is over 0.15 eV/Å. A learned potential proposes how the ions follow a strain or a field, and directions in which it slides are pinned. That can leave one cell's modulus a fifth too high. The moduli are Voigt's averages, an upper bound. Neighbours are counted within 1.32 times the cation's usual distance to its three nearest anions, and their means are over the cations. The mean bond length averages each kind of bond's median. The formation energy is from the elements' crystals and molecules, whose runs had their own cutoff and k-meshes, with no correction. The electrons' responses are plain r²SCAN's. The spectrum is of independent electrons on a finer mesh, with the empty bands raised by HSE06's shift. Tauc's line is fitted where α is 30,000 to 200,000 per cm, and no gap is given where it ends well below the cells' lowest transitions. The index is at 633 nm, from ε∞ in a finite field, with that spectrum's dispersion.", "check_against_measurements": {"summary": "Against measurements on dense films and bulk glasses of oxides and oxynitrides, this method's mean error, and its root-mean-square error in a change, were: density 1% low and 5% (45 cases); Young's modulus 18% low and 21% (29 cases); index 1% high and 3% (34 cases); dielectric constant κ 3% low and 37% (76 cases); Tauc gap 13% low and 23% (31 cases, and 1 with no value). Over amorphous materials of all sorts, they were 1% high and 2% for 50 bond lengths, and 1% high and 13% for 53 coordination numbers. No formation energy or thermal conductivity was compared.", "properties": {"density": {"bar": "met", "least_change_taken_as_resolved": "12%"}, "Young's modulus": {"bar": "missed, with an error in a change of 21% (23% among films), against a bar of 11% and 64% for predicting no change", "least_change_taken_as_resolved": "26%"}, "refractive index": {"bar": "missed, with an error in a change of 4.1% among films, against a bar of 3.5% and 19% for predicting no change", "least_change_taken_as_resolved": "7%"}, "dielectric constant κ": {"bar": "missed, with an error in a change of 37% (45% among films), against a bar of 15% and 90% for predicting no change", "least_change_taken_as_resolved": "57%"}, "Tauc gap": {"bar": "missed, with an error in a change of 23%, against a bar of 9% and 39% for predicting no change", "least_change_taken_as_resolved": "26%"}, "mean bond length": {"bar": "missed, with an error in a change of 2.7% among films, against a bar of 2% and 22% for predicting no change", "least_change_taken_as_resolved": "4%"}, "mean coordination number": {"bar": "missed, with an error in a change of 13% (15% among films), against a bar of 10% and 69% for predicting no change", "least_change_taken_as_resolved": "17%"}}}, "known_limit": "In the comparison with measurements, five of nine films with much La or Zr had a calculated κ of 1.6 to 1.8 times the measured one, though two of LaLuO₃ had a third too little. So a rise in κ that comes from adding either may not be real.", "atoms_in_the_cell": {"Al": 8, "Hf": 8, "La": 15, "Nb": 5, "O": 63}, "density_g_per_cm3": 6.194, "youngs_modulus_gpa": 99.224, "mean_coordination": 6.25, "mean_bond_length_angstrom": 2.235, "formation_energy_ev_per_atom": -3.559, "static_dielectric_constant": 18.409, "refractive_index": 2.004, "tauc_gap_ev": 4.875, "bulk_modulus_gpa": 90.079, "shear_modulus_gpa": 37.687, "electronic_dielectric_constant": 3.894, "hse06_gap_between_levels_at_gamma_ev": 4.925, "failures": [], "structure_from_the_learned_potential": {"cubic_cell_side_angstrom": 11.196, "positions_angstrom": {"Al": [[4.639, 0.057, 7.407], [5.338, 9.227, 5.245], [8.111, 10.149, 10.944], [8.42, 1.827, 0.657], [10.909, 2.753, 10.62], [5.677, 3.569, 10.987], [4.58, 1.258, 4.942], [3.622, 5.415, 1.609]], "Hf": [[1.067, 0.917, 1.218], [10.521, 2.509, 7.453], [0.812, 4.986, 6.093], [0.2, 8.089, 6.223], [2.457, 3.263, 4.067], [6.473, 9.003, 8.402], [4.169, 1.91, 1.831], [3.982, 9.992, 2.428]], "La": [[7.296, 2.038, 8.59], [4.7, 11.006, 10.441], [4.877, 5.797, 4.484], [8.137, 5.814, 6.453], [5.84, 7.466, 0.403], [8.682, 5.197, 10.51], [8.915, 10.396, 6.274], [0.454, 5.758, 2.532], [9.382, 2.91, 3.923], [3.276, 2.916, 7.686], [1.239, 10.717, 8.951], [1.657, 10.938, 5.014], [3.363, 7.638, 7.518], [10.187, 9.442, 2.544], [1.332, 5.741, 9.701]], "Nb": [[5.563, 5.367, 8.674], [9.531, 8.242, 8.961], [8.26, 6.061, 3.027], [7.065, 11.105, 2.975], [1.849, 8.507, 0.601]], "O": [[10.076, 4.164, 6.282], [9.574, 4.627, 2.42], [2.766, 4.531, 5.728], [5.506, 0.081, 1.705], [6.097, 5.335, 10.631], [3.29, 0.643, 8.486], [8.087, 0.657, 10.602], [8.443, 10.341, 4.018], [5.735, 5.711, 6.807], [0.558, 6.583, 4.869], [6.696, 9.148, 6.369], [6.256, 0.828, 4.354], [0.278, 7.683, 1.196], [4.342, 10.668, 5.734], [4.3, 7.815, 5.378], [6.548, 9.442, 10.47], [1.845, 9.249, 6.643], [10.211, 1.96, 0.855], [0.979, 3.77, 7.841], [3.91, 9.0, 0.605], [2.49, 6.361, 0.641], [9.755, 2.741, 9.267], [9.491, 9.062, 10.659], [4.359, 3.929, 1.021], [5.285, 3.411, 9.171], [7.511, 3.212, 11.187], [11.148, 4.431, 11.004], [0.361, 0.844, 7.122], [10.87, 9.564, 4.963], [5.277, 7.278, 9.094], [0.893, 10.207, 0.35], [7.037, 6.836, 4.231], [8.341, 9.848, 8.45], [7.809, 7.338, 8.844], [7.833, 6.476, 1.238], [0.269, 0.286, 2.927], [7.951, 1.539, 2.335], [6.134, 0.062, 8.413], [1.136, 6.555, 7.388], [8.835, 1.636, 6.727], [8.071, 10.018, 1.514], [0.506, 3.784, 4.274], [3.607, 5.276, 8.586], [5.175, 1.879, 0.044], [4.462, 9.537, 8.204], [3.582, 0.45, 3.493], [2.678, 1.819, 5.473], [9.674, 7.181, 3.332], [1.926, 8.302, 9.899], [10.861, 9.261, 8.018], [4.485, 2.81, 3.724], [2.186, 9.1, 2.578], [4.906, 6.42, 2.223], [2.746, 5.076, 3.091], [7.908, 4.507, 4.351], [5.62, 9.456, 3.503], [3.047, 0.362, 0.983], [1.018, 1.61, 10.397], [9.478, 7.674, 6.75], [5.036, 1.75, 6.656], [2.144, 2.461, 2.144], [10.33, 6.585, 9.436], [7.501, 4.592, 8.421]]}}, "structure_relaxed_by_dft": {"cubic_cell_side_angstrom": 11.171, "positions_angstrom": {"Al": [[4.643, 0.035, 7.377], [5.381, 9.143, 5.207], [8.116, 10.144, 10.909], [8.404, 1.821, 0.651], [10.882, 2.727, 10.557], [5.678, 3.551, 10.984], [4.61, 1.272, 4.93], [3.601, 5.386, 1.619]], "Hf": [[1.067, 0.934, 1.21], [10.48, 2.517, 7.398], [0.787, 4.973, 6.085], [0.235, 8.071, 6.204], [2.42, 3.24, 4.069], [6.47, 8.982, 8.383], [4.175, 1.913, 1.844], [3.981, 9.987, 2.431]], "La": [[7.258, 2.046, 8.536], [4.721, 10.989, 10.431], [4.938, 5.651, 4.472], [8.08, 5.916, 6.456], [5.776, 7.439, 0.394], [8.657, 5.205, 10.484], [8.949, 10.386, 6.264], [0.358, 5.671, 2.56], [9.073, 2.893, 4.09], [3.262, 2.903, 7.66], [1.259, 10.691, 8.938], [1.66, 10.909, 4.974], [3.404, 7.577, 7.434], [10.203, 9.422, 2.534], [1.337, 5.74, 9.7]], "Nb": [[5.539, 5.337, 8.677], [9.538, 8.242, 8.934], [8.171, 6.091, 3.012], [7.059, 11.067, 2.965], [1.856, 8.472, 0.617]], "O": [[9.983, 4.247, 6.307], [9.424, 4.602, 2.508], [2.753, 4.521, 5.713], [5.513, 0.073, 1.694], [6.068, 5.309, 10.626], [3.302, 0.63, 8.461], [8.039, 0.672, 10.549], [8.439, 10.331, 4.025], [5.658, 5.701, 6.806], [0.536, 6.55, 4.847], [6.716, 9.057, 6.359], [6.298, 0.898, 4.33], [0.297, 7.622, 1.223], [4.414, 10.624, 5.696], [4.322, 7.746, 5.311], [6.562, 9.406, 10.461], [1.879, 9.214, 6.594], [10.199, 1.901, 0.797], [0.961, 3.735, 7.803], [3.906, 8.998, 0.609], [2.554, 6.37, 0.603], [9.716, 2.702, 9.207], [9.51, 9.077, 10.627], [4.342, 3.904, 1.02], [5.272, 3.381, 9.165], [7.509, 3.22, 11.164], [11.078, 4.412, 10.98], [0.292, 0.814, 7.086], [10.86, 9.528, 4.935], [5.283, 7.254, 9.075], [0.919, 10.183, 0.372], [7.026, 6.927, 4.254], [8.346, 9.839, 8.433], [7.811, 7.321, 8.808], [7.817, 6.536, 1.207], [0.29, 0.283, 2.92], [7.936, 1.56, 2.331], [6.147, 0.038, 8.372], [1.148, 6.541, 7.377], [8.797, 1.706, 6.561], [8.113, 10.065, 1.505], [0.46, 3.69, 4.341], [3.575, 5.246, 8.606], [5.213, 1.862, 0.068], [4.463, 9.5, 8.179], [3.615, 0.483, 3.488], [2.703, 1.799, 5.482], [9.63, 7.153, 3.32], [1.906, 8.285, 9.889], [10.887, 9.243, 7.991], [4.479, 2.844, 3.743], [2.188, 9.109, 2.605], [4.93, 6.342, 2.234], [2.686, 5.044, 3.073], [7.614, 4.545, 4.372], [5.656, 9.455, 3.477], [3.062, 0.366, 0.993], [1.051, 1.623, 10.345], [9.474, 7.716, 6.744], [5.058, 1.748, 6.651], [2.14, 2.458, 2.141], [10.314, 6.576, 9.409], [7.458, 4.601, 8.391]]}}, "run_times": ["melt and quench on the learned potential PET-MAD-S 1.6 (with VASP's single points, to correct its pressure), 6 runs (96 to 102 atoms): 5,135 to 5,630 s each on 4 vCPUs (AMD EPYC, Intel Xeon).", "r²SCAN+rVV10 relaxation in VASP, 6 runs (96 to 102 atoms): 854 to 2,909 s each on 16 vCPUs (AMD EPYC).", "r²SCAN response to a field in VASP, 4 runs (96 to 101 atoms): 1,634 to 3,398 s each on 16 vCPUs (AMD EPYC, Intel Xeon).", "r²SCAN+rVV10 force constants in VASP, 4 runs (96 to 101 atoms): 592 to 1,307 s each on 16 vCPUs (AMD EPYC).", "r²SCAN+rVV10 elastic constants in VASP, 6 runs (96 to 102 atoms): 1,506 to 3,143 s each on 16 vCPUs (AMD EPYC, Intel Xeon).", "HSE06 levels in VASP, 4 runs (96 to 101 atoms): 331 to 620 s each on 16 vCPUs (AMD EPYC).", "r²SCAN optical spectrum in VASP, 4 runs (96 to 101 atoms): 1,003 to 1,215 s each on 16 vCPUs (AMD EPYC)."]}